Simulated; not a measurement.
{"property": "adsorption energy", "adsorbate": "MeCHO", "adsorbate_name": "acetaldehyde", "adsorbate_formula": "C2H4O", "surface": "bare β-Mo₂N(001)", "series": ["Adsorption of aldehydes and ketones on bare β-Mo₂N(001), changing the groups on the carbonyl"], "definition": "The energy of the slab with one adsorbate, less those of the relaxed clean slab and the free adsorbate, so that a negative one means binding. It has no zero-point, thermal or spin–orbit term.", "method": "Plane-wave PAW DFT, with a dipole correction and Gaussian smearing of 0.2 eV, extrapolated to none. r²SCAN+rVV10 relaxed the slabs at a cutoff of 570 eV with a shifted 2×2 mesh, and their energies are single points with a Γ-centred 3×3 mesh. rev-vdW-DF2 and vdW-DF2 each relaxed the lowest structure and its references again, with no search of its own (so a looser form may be lower in it) and with the slab scaled to its own lattice, at 510 eV (570 for vdW-DF2). The free adsorbate is in a box, at Γ with 0.01 eV of smearing. The DFT code's cutoffs are the middle of a smooth edge, and its single points have its search for lower electronic states. The slab's runs have no spin, though r²SCAN+rVV10 would lower the clean one's free energy at this smearing by 0.04 eV by making it magnetic, which is probably an artefact.", "slab": "The slab was cut from the bulk crystal, with 4 atomic layers. The lowest 2 are held at the bulk's places. The best arrangements from annealing with the learned potential PET-MAD-S were at most 0.01 eV lower in DFT. Its cell has 64 Mo and 32 N, and one adsorbate on one side, which is 0.69 per nm².", "search": "The learned potential PET-MAD with D3 and another learned potential proposed poses from 240 starts and 48 further moves. DFT took a few steps in 10 trials, and went on to relax 4. The search was for the whole molecule, and didn't look for its reactions, whose products may lie much lower. Starts were put in contact, so a barrier may lie between the gas and a structure here.", "known_errors": "Against 5 measured energies of small molecules on RuO₂, IrO₂ and TiN, r²SCAN+rVV10 failed our check. It missed them by 0.47 eV on average (41% of their mean), mostly binding too strongly. The other methods' errors in the energies were 31% in rev-vdW-DF2, 17% in vdW-DF2 and 36% in RPBE. Against the RPA on its own structures, on Cu, Ru, Mo and TiN, r²SCAN+rVV10 bound molecules more strongly by 0.42 eV on average (44%, in 38 cases), and atoms and radicals by 0.45 eV (12%, in 17). rev-vdW-DF2 did so by 21% and 13%. In 70 random cases, two searches that were at least as thorough as this one differed by over 0.05 eV in five (by up to 1.2 eV, or about 50%), and in a sixth only one of them found a minimum with the molecule whole. So a lower structure is missed in a few per cent or more. In 25 cases, 1.3 to 2 times the area moved the energy by 0.02 eV on average (1%), and 0.19 at most. On ten metallic faces two more held layers moved CO's and O's energies by 0.06 eV on average (2%), and by 0.13 at most.", "notes": ["The energies here count from a higher, metastable form."], "adsorption_energy_eV": {"r²SCAN+rVV10": -2.23, "rev-vdW-DF2": -2.0, "vdW-DF2": -1.23}, "agreement": "The 3 functionals agree on the sign. They span 1.00 eV, or 45% of r²SCAN+rVV10's value.", "log10_of_the_desorption_rate_per_s": {"about": "Only an estimate, which takes the binding energy for the barrier. Its prefactor of 1e16 per second is assumed, and could be off by two or three powers of ten. Each 0.1 eV of error in the energy is about another, and r²SCAN+rVV10 mostly binds too strongly, so the true rate is probably higher, and may lie outside the range. A reaction may come first.", "150 °C": {"r²SCAN+rVV10": -11, "range_over_the_functionals": [-11, 1]}, "300 °C": {"r²SCAN+rVV10": -4, "range_over_the_functionals": [-4, 5]}}, "in_r²SCAN+rVV10": {"geometry": {"about": "A bond here is a distance within 0.4 Å of the sum of two covalent radii, or 0.3 Å with H.", "binding": "1 of its C is bonded to 2 Mo of the surface; its O is bonded to 2 Mo of the surface; 1 of its C is bonded to 1 Mo of the surface; 2 of its H are each bonded to 1 Mo of the surface.", "bonds_to_the_surface": {"adsorbate C (which had bonds to 1 C, 1 H and 1 O) to surface Mo (which had 3 N among its neighbours)": {"ang": [2.22], "bond_index_ICOBI": [0.5]}, "adsorbate O (which had bonds to 1 C) to surface Mo (which had 3 N among its neighbours)": {"ang": [2.17], "bond_index_ICOBI": [0.38]}, "adsorbate O (which had bonds to 1 C) to surface Mo (which had 2 N among its neighbours)": {"ang": [2.24], "bond_index_ICOBI": [0.32]}, "adsorbate C (which had bonds to 1 C, 1 H and 1 O) to surface Mo (which had 2 N among its neighbours)": {"ang": [2.42], "bond_index_ICOBI": [0.24]}, "adsorbate C (which had bonds to 1 C and 3 H) to surface Mo (which had 3 N among its neighbours)": {"ang": [2.5], "bond_index_ICOBI": [0.13]}, "adsorbate H (which had bonds to 1 C) to surface Mo (which had 3 N among its neighbours)": {"ang": [2.06], "bond_index_ICOBI": [0.1]}, "adsorbate H (which had bonds to 1 C) to surface Mo (which had 2 N among its neighbours)": {"ang": [2.08], "bond_index_ICOBI": [0.08]}}, "height_of_its_lowest_O_over_the_outermost_Mo_and_N_ang": 1.41, "its_most_changed_bonds_free_and_adsorbed_ang": {"C–O": [[1.203, 1.388]], "C–H": [[1.093, 1.143], [1.114, 1.147], [1.093, 1.089], [1.087, 1.09]], "C–C": [[1.495, 1.514]]}, "angles_free_and_adsorbed_deg": {"at its bonded C": [[115.0, 120.3, 124.7], [106.7, 110.3, 115.5]]}, "largest_move_in_the_slab_but_for_H_ang": {"N": 0.14}, "shortest_distance_to_its_periodic_images_ang": 9.16}, "parts_of_the_energy_eV": {"straining_the_slab": 0.38, "straining_the_adsorbate": 2.08, "joining_the_two_in_those_shapes": -4.69}, "rVV10's_term_within_the_whole_eV": -0.39, "bader_charges_e": {"net_on_the_adsorbate's_atoms": -0.93, "at_its_closest_bonds_before_and_after": {"adsorbate O (which had bonds to 1 C)": [-1.17, -1.15], "adsorbate C (which had bonds to 1 C, 1 H and 1 O)": [1.09, 0.28], "adsorbate C (which had bonds to 1 C and 3 H)": [-0.01, -0.04], "surface Mo (which had 3 N among its neighbours)": [0.94, 1.07]}}, "dipole_of_the_free_adsorbate_debye": 2.85, "work_function_clean_and_covered_eV": [3.79, 3.57], "d_band_centre_of_the_clean_site_from_the_fermi_level_eV": {"Mo": -0.35}, "other_relaxed_structures": [{"binding": "1 of its C is bonded to 2 Mo of the surface; its O is bonded to 2 Mo of the surface; 1 of its H is bonded to 1 Mo of the surface.", "closest_bonds": ["adsorbate C (which had bonds to 1 C, 1 H and 1 O) to surface Mo (which had 3 N among its neighbours), 2.23 Å", "adsorbate O (which had bonds to 1 C) to surface Mo (which had 3 N among its neighbours), 2.14 Å"], "energy_from_the_same_zero_eV": -2.14}, {"binding": "Its O is bonded to 2 Mo of the surface; 1 of its C is bonded to 1 N of the surface. Within the slab 3 Mo–N bonds opened.", "closest_bonds": ["adsorbate O (which had bonds to 1 C) to surface Mo (which had 3 N among its neighbours), 2.10 Å", "adsorbate O (which had bonds to 1 C) to surface Mo (which had 2 N among its neighbours), 2.13 Å"], "energy_from_the_same_zero_eV": -1.41}], "structure": {"about": "In Å, from the slab's nearest atom, with z along the outward normal.", "cell_ang": [[12.014, 0.0, 0.0], [0.0, 12.014, 0.0], [0.0, 0.0, 27.0]], "adsorbate": ["C -0.31 0.31 2.46", "C -0.90 1.34 1.52", "O -2.29 1.40 1.49", "H -1.11 -0.21 2.99", "H 0.42 0.74 3.16", "H 0.28 -0.53 1.97", "H -0.46 2.35 1.82"], "nearest_atoms_of_the_slab": ["Mo 0.00 0.00 0.00", "Mo 0.01 2.85 -0.14", "Mo -2.88 2.81 -0.04", "Mo -2.91 -0.03 -0.12", "N -4.55 1.39 0.12", "N -1.47 -1.66 0.19", "N -1.45 4.43 0.23", "N 1.66 1.40 0.19", "Mo 0.04 -3.10 -0.15", "Mo -1.47 1.37 -1.87", "Mo 3.06 -0.13 -0.17"]}}, "as_the_other_functionals_relaxed_it": {"rev-vdW-DF2": {"lattice_longer_by_percent": 0.3, "binding": "1 of its C is bonded to 2 Mo of the surface; its O is bonded to 2 Mo of the surface; 2 of its H are each bonded to 1 Mo of the surface; 1 of its C is bonded to 1 Mo of the surface.", "bond_from_its_C_to_Mo_ang": 2.23}, "vdW-DF2": {"lattice_longer_by_percent": 2.9, "binding": "1 of its C is bonded to 2 Mo of the surface; its O is bonded to 2 Mo of the surface.", "bond_from_its_C_to_Mo_ang": 2.29}}, "orbital_levels_from_the_vacuum_eV": {"about": "An empty level within 1.2 eV of the vacuum is left out.", "r²SCAN+rVV10": {"free_adsorbate": {"highest_filled": -6.19, "lowest_empty": -1.66}}}, "runs_below": "They are those on the slab with its adsorbate, and any that ran out of memory. The references' had like inputs, and are left out with their warnings. The first steps were stopped after six on purpose, which the DFT code can call a failure.", "run_times": ["relaxations with a learned potential, and not DFT (103 atoms): 30 s on one shared H100.", "search for poses with the learned potential PET-MAD-S 1.6.0 and D3 (103 atoms): 1,581 s on 16 vCPUs (AMD EPYC).", "r²SCAN+rVV10 first steps from several poses in the DFT code, 3 runs (103 atoms): 1,050 to 1,156 s each on 8 vCPUs (AMD EPYC, Intel Xeon).", "r²SCAN+rVV10 relaxation, 3 runs (103 atoms): 256 to 904 s each on 8 vCPUs (AMD EPYC, Intel Xeon).", "r²SCAN+rVV10 single point, 3 runs (103 atoms): 304 to 698 s each on 16 vCPUs (AMD EPYC, Intel Xeon).", "rev-vdW-DF2 relaxation (103 atoms): 246 s on 8 vCPUs (AMD EPYC).", "rev-vdW-DF2 single point (103 atoms): 119 s on 16 vCPUs (Intel Xeon).", "vdW-DF2 relaxation (103 atoms): 782 s on 8 vCPUs (Intel Xeon).", "vdW-DF2 single point (103 atoms): 97 s on 16 vCPUs (AMD EPYC)."]}